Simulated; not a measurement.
{"formula": "Au5InGa", "space_group": "P4/mmm", "property": "Bader charges", "method": {"name": "r²SCAN, with Bader's analysis of the density", "program": "our DFT code", "known_error": "In our tests on over 100 crystals, our DFT code's and VASP's mean charges of an element differed by 0.01 e in the median, and by about 0.3 e at most, in perchlorates, where our DFT code's match a calculation with all the electrons."}, "notes": ["Sites are numbered by element in the order of the structure's list, and are given only where an element's atoms differ by 0.05 e or more.", "A Bader charge is not an oxidation state: in a salt it's usually smaller, and in an alloy it also counts how the atoms share the space.", "Our own script averages the atoms' charges, and gives any maximum of the density on a bond between two like atoms of a non-metal or metalloid to those atoms.", "Electrons between the atoms, as in an electride, count as an atom's unless the density has a maximum there.", "The values leave out spin–orbit coupling."], "values": {"mean_charges_e": {"Au": -0.33, "In": 0.88, "Ga": 0.78}, "charges_of_unlike_sites_e": {"Au1": -0.25, "Au2": -0.35}, "mean_basin_volumes_Å3": {"Au": 20.7, "In": 15.8, "Ga": 11.4}}, "structure": {"cell": {"a": 4.299, "c": 7.058}, "sites": [["Au", "1a", 0, 0, 0], ["Au", "4i", 0, 0.5, 0.2877], ["In", "1c", 0.5, 0.5, 0], ["Ga", "1d", 0.5, 0.5, 0.5]], "relaxed_in": "r²SCAN", "starting_structure": "a calculated one from the Alexandria database"}, "ground_state": {"method": "r²SCAN", "program": "our DFT code", "energy_above_hull_meV_per_atom": 49, "magnetic_order": "none"}, "run_times": {"this_property": ["Our DFT code, r²SCAN single point with Bader charges (7 atoms, 640 k-points): 22 s on 4 vCPUs (AMD EPYC)."]}}